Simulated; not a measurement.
{"formula": "GeSi7", "space_group": "P-43m", "property": "phonon spectrum", "method": {"name": "harmonic phonons by finite displacements in r²SCAN", "program": "The DFT code for the forces and phonopy 4.13 for the interpolation, with our own scripts for the force constants and sums", "known_error": "In our tests of r²SCAN on insulators without moments, the highest optical frequency at Γ, without any longitudinal shift, was typically 1.3% from the measured one (91 crystals) and the entropy at 298 K 1.2% (62), with nine in ten within about 6 and 4%, but one soft polar mode was 30% too low."}, "notes": ["The force constants are from frozen waves at 5 distinct wavevectors, on a superlattice that is at least 15 Å across.", "The LO–TO splitting is from Born charges and ε∞ found by perturbation theory with r²SCAN.", "The sums over the modes are given whether or not the crystal survives to each temperature, and leave out anharmonicity and thermal expansion.", "An instability between the calculated wavevectors could be missed, as could a weak one to a uniform strain.", "The Debye temperature is that of a Debye spectrum with the same mean frequency, and can lie far from the usual one, which rests on the sound waves.", "The dispersion's lines are in the reciprocal axes of the conventional cell, and run from Γ up to the wave that doubles the primitive cell. A point with * is interpolated, which is least sure for the lowest branches, and can make a real mode imaginary. At ζ = 0 the longitudinal modes have their shift for that direction."], "structure": {"cell": {"a": 5.469}, "sites": [["Ge", "1a", 0, 0, 0], ["Si", "3c", 0, 0.5, 0.5], ["Si", "4e", 0.2525, 0.2525, 0.2525]], "relaxed_in": "r²SCAN", "starting_structure": "a calculated one from the Materials Project"}, "values": {"has_imaginary_modes": false, "highest_frequency_cm-1": 507, "optical_frequencies_at_gamma_cm-1": [130, 130, 130, 158, 158, 158, 345, 345, 345, 410, 415, 415, 440, 440, 440, 456, 456, 456, 507, 507, 507], "frequencies_at_zone_boundary_cm-1": {"R": [92, 92, 92, 116, 116, 118, 118, 118, 324, 324, 324, 381, 400, 400, 400, 410, 455, 455, 455, 489, 489, 489, 493, 493], "X": [109, 109, 133, 133, 157, 200, 200, 213, 231, 243, 310, 310, 352, 357, 410, 425, 425, 464, 468, 468, 476, 476, 486, 494], "M": [117, 117, 144, 144, 150, 198, 198, 204, 259, 259, 274, 284, 378, 378, 392, 418, 450, 450, 450, 472, 478, 486, 486, 491]}, "dispersion_cm-1": {"(ζ, 0, 0)": {"ζ = 0": [0, 0, 0, 130, 130, 130, 158, 158, 158, 345, 345, 345, 410, 415, 415, 440, 440, 440, 456, 456, 456, 507, 507, 507], "ζ = 1/8*": [36, 36, 59, 133, 133, 137, 162, 162, 166, 337, 341, 341, 401, 407, 411, 436, 436, 450, 458, 458, 459, 504, 504, 506], "ζ = 1/4*": [69, 69, 112, 137, 137, 157, 175, 175, 184, 313, 331, 331, 379, 387, 411, 430, 430, 460, 460, 462, 465, 496, 496, 504], "ζ = 3/8*": [96, 96, 137, 137, 146, 192, 192, 193, 204, 279, 317, 317, 360, 367, 411, 426, 426, 464, 464, 464, 478, 484, 484, 499], "ζ = 1/2": [109, 109, 133, 133, 157, 200, 200, 213, 231, 243, 310, 310, 352, 357, 410, 425, 425, 464, 468, 468, 476, 476, 486, 494]}, "(ζ, ζ, 0)": {"ζ = 0": [0, 0, 0, 130, 130, 130, 158, 158, 158, 345, 345, 345, 410, 415, 415, 440, 440, 440, 456, 456, 456, 507, 507, 507], "ζ = 1/8*": [42, 52, 85, 135, 137, 143, 164, 165, 175, 331, 334, 338, 397, 397, 410, 434, 442, 446, 458, 462, 463, 501, 503, 503], "ζ = 1/4*": [78, 102, 137, 144, 153, 174, 176, 179, 209, 297, 302, 320, 367, 383, 405, 426, 443, 446, 463, 471, 474, 491, 493, 494], "ζ = 3/8*": [105, 129, 142, 147, 163, 177, 192, 211, 233, 265, 283, 300, 362, 379, 400, 420, 444, 447, 469, 473, 475, 484, 485, 489], "ζ = 1/2": [117, 117, 144, 144, 150, 198, 198, 204, 259, 259, 274, 284, 378, 378, 392, 418, 450, 450, 450, 472, 478, 486, 486, 491]}, "(ζ, ζ, ζ)": {"ζ = 0": [0, 0, 0, 130, 130, 130, 158, 158, 158, 345, 345, 345, 410, 415, 415, 440, 440, 440, 456, 456, 456, 507, 507, 507], "ζ = 1/8*": [53, 53, 105, 135, 135, 154, 161, 178, 178, 326, 329, 329, 392, 392, 408, 437, 442, 442, 456, 466, 466, 501, 501, 501], "ζ = 1/4": [88, 88, 133, 133, 151, 154, 205, 205, 227, 293, 293, 307, 379, 379, 399, 434, 442, 442, 465, 479, 479, 485, 491, 491], "ζ = 3/8*": [96, 96, 121, 121, 121, 129, 156, 156, 296, 311, 311, 346, 389, 389, 397, 425, 450, 450, 465, 481, 487, 487, 490, 490], "ζ = 1/2": [92, 92, 92, 116, 116, 118, 118, 118, 324, 324, 324, 381, 400, 400, 400, 410, 455, 455, 455, 489, 489, 489, 493, 493]}}, "density_of_states": {"bin_width_cm-1": 40, "percent_of_modes": [0, 1, 7, 14, 9, 4, 3, 9, 3, 9, 10, 17, 14]}, "mean_frequency_cm-1": 318, "mean_frequency_by_element_cm-1": {"Ge": 192, "Si": 337}, "debye_temperature_of_the_mean_frequency_K": 611, "widest_gap_cm-1": 0, "zero_point_energy_meV_per_atom": 59.2, "vibrational_free_energy_meV_per_atom": {"50 K": 59, "100 K": 58, "200 K": 49, "298 K": 32, "600 K": -58, "1000 K": -233}, "vibrational_entropy_J_per_K_mol_atoms": {"50 K": 1.0, "100 K": 4.5, "200 K": 12.9, "298 K": 20.2, "600 K": 35.6, "1000 K": 47.9}, "isochoric_heat_capacity_J_per_K_mol_atoms": {"50 K": 2.7, "100 K": 8.0, "200 K": 16.2, "298 K": 20.1, "600 K": 23.6, "1000 K": 24.4}, "isochoric_specific_heat_at_298_K_J_per_g_K": 0.598, "mean_on_site_force_constant_N_per_m": {"Ge": 208, "Si": 218}, "rms_displacement_along_one_axis_at_298_K_Å": {"Ge": 0.077, "Si": 0.078}, "rms_displacement_along_one_axis_at_0_K_Å": {"Ge": 0.04, "Si": 0.048}}, "ground_state": {"method": "r²SCAN", "program": "dft", "energy_above_hull_meV_per_atom": 4, "magnetic_order": "none"}, "notes_on_the_results": {"notes": ["The optical frequencies at Γ are without the shift of the longitudinal modes, which takes none above the highest.", "The zone's boundary is listed only where a wave doubles the cell. The softest mode there has 61% of its kinetic energy on Ge and 39% on Si. Ge moves furthest.", "The spectrum has no gap wider than 6 cm⁻¹.", "The remaining notes are on the crystal's structure and ground state.", "At its size, the gap in r²SCAN is typically 20 to 40% too narrow, by our tests, and can be under half the real one."]}, "run_times": {"this_property": ["r²SCAN single point (8 atoms, 432 k-points): 8 s on 4 vCPUs (AMD EPYC).", "r²SCAN single point, 20 runs: from 8 s (8 atoms, 432 k-points) to 37 s (32 atoms, 108 k-points) on 16 vCPUs (AMD EPYC), summing to 7.1 min.", "r²SCAN DFPT permittivity and Born charges with their ground state (8 atoms, 256 k-points, further k-points of its own for the field's response): 35 s on 16 vCPUs (Intel Xeon).", "phonopy, phonon spectrum and thermal properties from given force constants (8 atoms): 1 s on 4 vCPUs (Intel Xeon).", "phonopy, phonon density of states from given force constants (8 atoms): 1 s on 4 vCPUs (Intel Xeon).", "phonopy, phonon dispersion from given force constants (8 atoms): 1 s on 4 vCPUs (Intel Xeon).", "Together these used 2.1 vCPU-hours."]}}